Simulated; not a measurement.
{"series": "Responses to fields and strains: AlN with 4 X on cation sites, in a cell of 48 formula units, with the dopants confined to every second basal plane, stress-free", "what_changes": "the element X", "about": "These values are gathered from the members' own records, and the series may have further members that aren't given here. A pair of members is compared in the methods that have both. The methods disagree on it if two put it in opposite orders, each by more than any stated margin, and it's otherwise too close to tell if one is within that margin. Signs are counted likewise. A percentage is null where the mean size is within the margin. Agreement between methods doesn't show that they're right.", "quantities": [{"quantity": "the wurtzite phase's static permittivity along c", "methods_and_checks": ["DFT, for one domain at 0 K, from structures that the learned potential PET-MAD proposed. Each functional has its own relaxations. Against measurements, the static permittivity of stress-free cells in r²SCAN+rVV10 had errors of −35 to +15% (9 values) in AlN and its alloys."], "members": [{"member": "B", "r²SCAN+rVV10": 9.41, "r²SCAN": 9.43, "PBEsol": 10.01, "LDA": 9.74, "HSE06": 9.35}, {"member": "Y", "r²SCAN+rVV10": 9.92, "r²SCAN": 9.95, "PBEsol": 10.63, "LDA": 10.36, "HSE06": 9.91}, {"member": "La", "r²SCAN+rVV10": 10.53, "r²SCAN": 10.57, "PBEsol": 11.29, "LDA": 11.03, "HSE06": 10.41}, {"member": "In", "r²SCAN+rVV10": 9.43, "r²SCAN": 9.47, "PBEsol": 10.08, "LDA": 9.79, "HSE06": 9.39}], "agreement": {"margin": 0.05, "all methods": {"on_each_member's_sign": {"agree": 4, "disagree": 0}, "on_each_pair's_order": {"agree": 5, "disagree": 0, "too_close_to_tell": 1}}, "r²SCAN against r²SCAN+rVV10": {"on_each_member's_sign": {"agree": 4, "disagree": 0}, "on_each_pair's_order": {"agree": 5, "disagree": 0, "too_close_to_tell": 1}, "mean_difference": 0.0325, "mean_absolute_difference_as_percent_of_the_mean_size": 0.3, "mean_absolute_difference_in_changes_between_members_as_percent_of_their_mean_size": 1.8}, "PBEsol against r²SCAN+rVV10": {"on_each_member's_sign": {"agree": 4, "disagree": 0}, "on_each_pair's_order": {"agree": 5, "disagree": 0, "too_close_to_tell": 1}, "mean_difference": 0.68, "mean_absolute_difference_as_percent_of_the_mean_size": 6.9, "mean_absolute_difference_in_changes_between_members_as_percent_of_their_mean_size": 14.0}, "LDA against r²SCAN+rVV10": {"on_each_member's_sign": {"agree": 4, "disagree": 0}, "on_each_pair's_order": {"agree": 5, "disagree": 0, "too_close_to_tell": 1}, "mean_difference": 0.407, "mean_absolute_difference_as_percent_of_the_mean_size": 4.1, "mean_absolute_difference_in_changes_between_members_as_percent_of_their_mean_size": 15.3}, "HSE06 against r²SCAN+rVV10": {"on_each_member's_sign": {"agree": 4, "disagree": 0}, "on_each_pair's_order": {"agree": 5, "disagree": 0, "too_close_to_tell": 1}, "mean_difference": -0.0575, "mean_absolute_difference_as_percent_of_the_mean_size": 0.6, "mean_absolute_difference_in_changes_between_members_as_percent_of_their_mean_size": 9.1}}}, {"quantity": "the wurtzite phase's e33, in C/m²", "methods_and_checks": ["DFT, for one domain at 0 K, from structures that the learned potential PET-MAD proposed. Each functional has its own relaxations. Against measurements, the constants e of stress-free cells in r²SCAN+rVV10 had errors of −13 to +24% (14 values) in AlN and its alloys."], "members": [{"member": "B", "r²SCAN+rVV10": 1.46, "r²SCAN": 1.41, "PBEsol": 1.56, "LDA": 1.62, "HSE06": 1.5}, {"member": "Y", "r²SCAN+rVV10": 1.59, "r²SCAN": 1.55, "PBEsol": 1.69, "LDA": 1.75, "HSE06": 1.63}, {"member": "La", "r²SCAN+rVV10": 1.27, "r²SCAN": 1.22, "PBEsol": 1.38, "LDA": 1.43, "HSE06": 1.29}, {"member": "In", "r²SCAN+rVV10": 1.43, "r²SCAN": 1.38, "PBEsol": 1.48, "LDA": 1.54, "HSE06": 1.44}], "agreement": {"margin": 0.015, "all methods": {"on_each_member's_sign": {"agree": 4, "disagree": 0}, "on_each_pair's_order": {"agree": 6, "disagree": 0}}, "r²SCAN against r²SCAN+rVV10": {"on_each_member's_sign": {"agree": 4, "disagree": 0}, "on_each_pair's_order": {"agree": 6, "disagree": 0}, "mean_difference": -0.0475, "mean_absolute_difference_as_percent_of_the_mean_size": 3.3, "mean_absolute_difference_in_changes_between_members_as_percent_of_their_mean_size": 3.0}, "PBEsol against r²SCAN+rVV10": {"on_each_member's_sign": {"agree": 4, "disagree": 0}, "on_each_pair's_order": {"agree": 6, "disagree": 0}, "mean_difference": 0.09, "mean_absolute_difference_as_percent_of_the_mean_size": 6.3, "mean_absolute_difference_in_changes_between_members_as_percent_of_their_mean_size": 18.2}, "LDA against r²SCAN+rVV10": {"on_each_member's_sign": {"agree": 4, "disagree": 0}, "on_each_pair's_order": {"agree": 6, "disagree": 0}, "mean_difference": 0.148, "mean_absolute_difference_as_percent_of_the_mean_size": 10.3, "mean_absolute_difference_in_changes_between_members_as_percent_of_their_mean_size": 15.2}, "HSE06 against r²SCAN+rVV10": {"on_each_member's_sign": {"agree": 4, "disagree": 0}, "on_each_pair's_order": {"agree": 6, "disagree": 0}, "mean_difference": 0.0275, "mean_absolute_difference_as_percent_of_the_mean_size": 1.9, "mean_absolute_difference_in_changes_between_members_as_percent_of_their_mean_size": 11.1}}}, {"quantity": "the wurtzite phase's d33 with its plane clamped, in pm/V", "methods_and_checks": ["DFT, for one domain at 0 K, from structures that the learned potential PET-MAD proposed. Each functional has its own relaxations. Against measurements, the constants d of stress-free cells in r²SCAN+rVV10 had errors of −22 to +28% (9 values) in AlN and its alloys."], "members": [{"member": "B", "r²SCAN+rVV10": 3.66, "r²SCAN": 3.55, "PBEsol": 4.22, "LDA": 4.19, "HSE06": 3.78}, {"member": "Y", "r²SCAN+rVV10": 4.67, "r²SCAN": 4.54, "PBEsol": 5.41, "LDA": 5.36, "HSE06": 4.83}, {"member": "La", "r²SCAN+rVV10": 3.5, "r²SCAN": 3.38, "PBEsol": 4.13, "LDA": 4.09, "HSE06": 3.6}, {"member": "In", "r²SCAN+rVV10": 3.8, "r²SCAN": 3.69, "PBEsol": 4.24, "LDA": 4.2, "HSE06": 3.85}], "agreement": {"margin": 0.05, "all methods": {"on_each_member's_sign": {"agree": 4, "disagree": 0}, "on_each_pair's_order": {"agree": 5, "disagree": 0, "too_close_to_tell": 1}}, "r²SCAN against r²SCAN+rVV10": {"on_each_member's_sign": {"agree": 4, "disagree": 0}, "on_each_pair's_order": {"agree": 6, "disagree": 0}, "mean_difference": -0.118, "mean_absolute_difference_as_percent_of_the_mean_size": 3.0, "mean_absolute_difference_in_changes_between_members_as_percent_of_their_mean_size": 1.9}, "PBEsol against r²SCAN+rVV10": {"on_each_member's_sign": {"agree": 4, "disagree": 0}, "on_each_pair's_order": {"agree": 5, "disagree": 0, "too_close_to_tell": 1}, "mean_difference": 0.593, "mean_absolute_difference_as_percent_of_the_mean_size": 15.2, "mean_absolute_difference_in_changes_between_members_as_percent_of_their_mean_size": 26.6}, "LDA against r²SCAN+rVV10": {"on_each_member's_sign": {"agree": 4, "disagree": 0}, "on_each_pair's_order": {"agree": 5, "disagree": 0, "too_close_to_tell": 1}, "mean_difference": 0.553, "mean_absolute_difference_as_percent_of_the_mean_size": 14.1, "mean_absolute_difference_in_changes_between_members_as_percent_of_their_mean_size": 25.5}, "HSE06 against r²SCAN+rVV10": {"on_each_member's_sign": {"agree": 4, "disagree": 0}, "on_each_pair's_order": {"agree": 6, "disagree": 0}, "mean_difference": 0.108, "mean_absolute_difference_as_percent_of_the_mean_size": 2.8, "mean_absolute_difference_in_changes_between_members_as_percent_of_their_mean_size": 9.6}}}, {"quantity": "the wurtzite phase's thickness coupling kt², in %", "methods_and_checks": ["DFT, for one domain at 0 K, from structures that the learned potential PET-MAD proposed. Each functional has its own relaxations. Against measurements, the coupling of stress-free cells in r²SCAN+rVV10 had errors of −4 to +94% (7 values) in AlN and its alloys."], "members": [{"member": "B", "r²SCAN+rVV10": 6.0, "r²SCAN": 5.7, "PBEsol": 6.9, "LDA": 7.3, "HSE06": 6.4}, {"member": "Y", "r²SCAN+rVV10": 7.8, "r²SCAN": 7.4, "PBEsol": 8.9, "LDA": 9.3, "HSE06": 8.2}, {"member": "La", "r²SCAN+rVV10": 4.5, "r²SCAN": 4.2, "PBEsol": 5.4, "LDA": 5.6, "HSE06": 4.8}, {"member": "In", "r²SCAN+rVV10": 6.1, "r²SCAN": 5.7, "PBEsol": 6.6, "LDA": 6.9, "HSE06": 6.2}], "agreement": {"margin": 0.15, "all methods": {"on_each_member's_sign": {"agree": 4, "disagree": 0}, "on_each_pair's_order": {"agree": 5, "disagree": 0, "too_close_to_tell": 1}}, "r²SCAN against r²SCAN+rVV10": {"on_each_member's_sign": {"agree": 4, "disagree": 0}, "on_each_pair's_order": {"agree": 5, "disagree": 0, "too_close_to_tell": 1}, "mean_difference": -0.35, "mean_absolute_difference_as_percent_of_the_mean_size": 5.7, "mean_absolute_difference_in_changes_between_members_as_percent_of_their_mean_size": 4.0}, "PBEsol against r²SCAN+rVV10": {"on_each_member's_sign": {"agree": 4, "disagree": 0}, "on_each_pair's_order": {"agree": 5, "disagree": 0, "too_close_to_tell": 1}, "mean_difference": 0.85, "mean_absolute_difference_as_percent_of_the_mean_size": 13.9, "mean_absolute_difference_in_changes_between_members_as_percent_of_their_mean_size": 18.0}, "LDA against r²SCAN+rVV10": {"on_each_member's_sign": {"agree": 4, "disagree": 0}, "on_each_pair's_order": {"agree": 5, "disagree": 0, "too_close_to_tell": 1}, "mean_difference": 1.18, "mean_absolute_difference_as_percent_of_the_mean_size": 19.3, "mean_absolute_difference_in_changes_between_members_as_percent_of_their_mean_size": 23.0}, "HSE06 against r²SCAN+rVV10": {"on_each_member's_sign": {"agree": 4, "disagree": 0}, "on_each_pair's_order": {"agree": 5, "disagree": 0, "too_close_to_tell": 1}, "mean_difference": 0.3, "mean_absolute_difference_as_percent_of_the_mean_size": 4.9, "mean_absolute_difference_in_changes_between_members_as_percent_of_their_mean_size": 10.0}}}, {"quantity": "the wurtzite phase's C33, in GPa", "methods_and_checks": ["DFT, for one domain at 0 K, from structures that the learned potential PET-MAD proposed. Each functional has its own relaxations. Against measurements, the stiffness of stress-free cells in r²SCAN+rVV10 had errors of −16 to +14% (19 values) in AlN and its alloys."], "members": [{"member": "B", "r²SCAN+rVV10": 399.0, "r²SCAN": 398.0, "PBEsol": 370.0, "LDA": 387.0, "HSE06": 397.0}, {"member": "Y", "r²SCAN+rVV10": 342.0, "r²SCAN": 341.0, "PBEsol": 313.0, "LDA": 327.0, "HSE06": 337.0}, {"member": "La", "r²SCAN+rVV10": 362.0, "r²SCAN": 360.0, "PBEsol": 333.0, "LDA": 350.0, "HSE06": 359.0}, {"member": "In", "r²SCAN+rVV10": 375.0, "r²SCAN": 374.0, "PBEsol": 348.0, "LDA": 365.0, "HSE06": 373.0}], "agreement": {"margin": 1.5, "all methods": {"on_each_member's_sign": {"agree": 4, "disagree": 0}, "on_each_pair's_order": {"agree": 6, "disagree": 0}}, "r²SCAN against r²SCAN+rVV10": {"on_each_member's_sign": {"agree": 4, "disagree": 0}, "on_each_pair's_order": {"agree": 6, "disagree": 0}, "mean_difference": -1.25, "mean_absolute_difference_as_percent_of_the_mean_size": 0.3, "mean_absolute_difference_in_changes_between_members_as_percent_of_their_mean_size": 1.6}, "PBEsol against r²SCAN+rVV10": {"on_each_member's_sign": {"agree": 4, "disagree": 0}, "on_each_pair's_order": {"agree": 6, "disagree": 0}, "mean_difference": -28.5, "mean_absolute_difference_as_percent_of_the_mean_size": 7.7, "mean_absolute_difference_in_changes_between_members_as_percent_of_their_mean_size": 3.3}, "LDA against r²SCAN+rVV10": {"on_each_member's_sign": {"agree": 4, "disagree": 0}, "on_each_pair's_order": {"agree": 6, "disagree": 0}, "mean_difference": -12.2, "mean_absolute_difference_as_percent_of_the_mean_size": 3.3, "mean_absolute_difference_in_changes_between_members_as_percent_of_their_mean_size": 8.2}, "HSE06 against r²SCAN+rVV10": {"on_each_member's_sign": {"agree": 4, "disagree": 0}, "on_each_pair's_order": {"agree": 6, "disagree": 0}, "mean_difference": -3.0, "mean_absolute_difference_as_percent_of_the_mean_size": 0.8, "mean_absolute_difference_in_changes_between_members_as_percent_of_their_mean_size": 5.4}}}]}